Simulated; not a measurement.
{"formula": "GaN", "space_group": "Fm-3m", "property": "elastic stiffness", "method": {"name": "r²SCAN, from the stresses under strains of about 1% with the atoms relaxed, at 0 K", "program": "dft", "known_error": "In our tests of r²SCAN on semiconductors and insulators without moments, the bulk modulus was typically 6% from the measured one (167 crystals), and the shear modulus 4%, mostly too high (57)."}, "notes": ["The constants are the independent ones, in Voigt's notation.", "The first three moduli are a polycrystal's, as Hill's means of Reuss's and Voigt's bounds, and they give the sound speeds and the Debye temperature. The hydrostatic bulk modulus is a single crystal's, in the limit of zero pressure. The minimum conductivity is Cahill's estimate of what vibrations alone would carry in the same solid fully disordered, at high temperature, and isn't the crystal's.", "An elastically stable crystal can still have unstable vibrations.", "The remaining notes are on the crystal's structure and ground state.", "A real form can lie above another if it is made at high pressure or temperature. DFT can also misrank two forms, as r²SCAN puts rutile above anatase, and hcp Co above bcc.", "The gap in r²SCAN is typically 20 to 30% too narrow, by our tests."], "structure": {"cell": {"a": 4.217}, "sites": [["Ga", "4a", 0, 0, 0], ["N", "4b", 0.5, 0.5, 0.5]], "relaxed_in": "r²SCAN", "starting_structure": "a calculated one from the Materials Project"}, "values": {"bulk_modulus_GPa": 244, "shear_modulus_GPa": 163, "young_modulus_GPa": 400, "poisson_ratio": 0.23, "elastically_stable": true, "elastic_constants_GPa": {"C11": 369, "C12": 182, "C44": 235}, "density_g_per_cm3": 7.42, "hydrostatic_bulk_modulus_GPa": 244, "bulk_modulus_bounds_GPa": [244, 244], "shear_modulus_bounds_GPa": [147, 179], "universal_anisotropy_index": 1.1, "bulk_over_shear_modulus": 1.5, "young_moduli_along_x_y_z_GPa": [250, 250, 250], "linear_compressibilities_along_x_y_z_per_TPa": [1.37, 1.37, 1.37], "longitudinal_sound_speed_km_per_s": 7.89, "transverse_sound_speed_km_per_s": 4.68, "mean_sound_speed_km_per_s": 5.19, "debye_temperature_K": 732, "minimum_lattice_thermal_conductivity_W_per_m_K": 2.2}, "measured": ["Measured on GaN (P63mc): Debye temperature 600 K (298 K).", "Measured on GaN (P63mc): Debye temperature 592 K (calorimetric, T→0 limit from published cryogenic heat capacities).", "Measured on GaN (P63mc): Poisson's ratio 0.23 (biaxial strain, survey of literature data, x-ray lattice strain).", "Measured on GaN (P63mc): Poisson's ratio 0.18 (single crystal, 298 K).", "Measured on GaN (P63mc): Young's modulus 308 GPa (single crystal).", "Measured on GaN (wurtzite, P63mc): Young's modulus 287 GPa.", "Measured: bulk modulus 208 GPa (NaCl type, high-pressure phase, equation-of-state fit, high-pressure X-ray diffraction).", "Measured: bulk modulus 208 GPa (NaCl type, bulk material, high-pressure phase, high-pressure X-ray diffraction).", "Measured on GaN (wurtzite, P63mc): density 6.095 g/cm³ (300 K).", "Measured on GaN (wurtzite, P63mc): density 6.1 g/cm³ (300 K).", "Measured on GaN (hexagonal, P63mc): density 6.07 g/cm³.", "Measured on GaN (P63mc): longitudinal speed of sound 7.799 km/s (single crystal, average of measured single-crystal elastic constants).", "Measured on GaN (P63mc): longitudinal speed of sound 7.8 km/s (from the single-crystal elastic constants).", "Measured on GaN (P63mc): mean speed of sound 4.939 km/s (single crystal, average of measured single-crystal elastic constants).", "Measured on GaN (P63mc): shear modulus 123 GPa (isotropic average of measured elastic constants).", "Measured on GaN (wurtzite, P63mc): shear modulus 121 GPa (single crystal, indentation).", "Measured on GaN (P63mc): transverse speed of sound 4.444 km/s (single crystal, average of measured single-crystal elastic constants).", "Measured on GaN (P63mc): transverse speed of sound 4.44 km/s (from the single-crystal elastic constants)."], "ground_state": {"method": "r²SCAN", "program": "dft", "energy_above_hull_meV_per_atom": 475, "magnetic_order": "none"}, "notes_on_the_results": {"notes": ["The remaining notes are on the crystal's structure and ground state.", "The crystal lies 475 meV per atom above another structure of this formula, one from the Materials Project in space group P6_3mc."]}, "run_times": {"this_property": ["r²SCAN relaxation in a fixed cell for the elastic constants, 2 runs (2 atoms, 10×10×10 k-mesh, 1 step): 5 to 6 s each on 4 vCPUs (Intel Xeon)."]}}